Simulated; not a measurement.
{"material": "amorphous Al₀.₇Si₀.₃O₁.₂N₀.₃ on GaN", "family": "amorphous insulators on GaN and silicon carbide", "design": {"channel": "GaN", "host": "Al", "guest": "Si", "share": 0.3, "nitrogen": 0.2}, "what": "one periodic stack of amorphous Al₀.₇Si₀.₃O₁.₂N₀.₃ and GaN(0001), with two interfaces", "formula": "Al37Ga120H18N137O71Si16", "method": "Quenched from the melt with the learned potential PET-MAD, and partly relaxed in r²SCAN with the channel's inner planes held. The barriers use this stack's line-up, HSE06 edges for the channel, and dielectric-dependent PBE0 edges for the vibrating glass. The channel is two mirrored halves, whose backs are capped with hydrogen and face each other across a gap.", "check_against_measurements": {"summary": "Barriers for holes were compared with 18 photoemission values from three groups, mostly of simple oxides on GaN. A change of insulator within one group's values was 0.63 eV off, against 1.03 eV for predicting no change, but among the metal oxides alone it was hardly better than predicting no change. Barriers for electrons failed the same check (1.6 eV off, no better than no change), and oxynitrides, the interface's own dipole and the other properties are unchecked.", "properties": {"barrier for holes": {"bar": "missed, with an error in a change of 0.63 eV, where 0.5 was allowed and predicting no change gives 1.03", "least_change_taken_as_resolved": "0.65 eV"}}, "failed": {"barrier for electrons": "an error in a change of 1.63 eV, against a bar of 0.50 and 1.60 for predicting no change"}}, "known_limit": "Against 12 measured cases on GaN and SiC, ten of this method's conduction edges were within about 0.8 eV, as often high as low. MgO's was about 3 eV too low, and that of an oxide of Al and Ti 1.5 eV too high. So a change in the barrier for electrons between insulators was no better than predicting none.", "caveats": ["By our own rule, a cell is partly crystallised if its cations' strongest Bragg peak is over half a perfect crystal's. Glassy ones have 0.15 to 0.4 of it, and some lie between.", "The hybrid's gaps of these glasses can miss those of real films by about 2 eV either way. Silica's is 9.9 eV against a measured 8.9 (Afanas'ev and Stesmans, 2000), and MgO's barriers on GaN are 2.3 eV for holes and 0.1 for electrons, against a measured 1.2 and 2.8 (Supardan and colleagues, 2019)."], "against_photoemission": "This very pair wasn't compared. In the check's Al₂O₃ on GaN, the insulator's conduction edge over the channel's valence edge is 0.13 eV above the median of 3 series of measurements (whose values span 0.8 eV), and the barrier for holes is within 0.1 eV of the median of 2 series of measurements (whose values span 0.8 eV). Nitrogen moves the valence edge, and this design may miss by another amount.", "quench_ps": 13.8, "partly_crystallised": false, "strongest_bragg_peak_of_the_cations": 0.217, "barriers_ev": {"electrons": 2.962, "holes": 0.357}, "r2scan_gap_at_one_k_point_ev": 0.791, "largest_force_left_ev_angstrom": 0.184, "structure_from_learned_potential": {"lattice_angstrom": [[9.567, 5.524, 0.0], [-9.567, 5.524, 0.0], [0.0, 0.0, 47.692]], "sites_fractional": [["Ga", 0.9973, 0.4976, 0.589], ["Ga", 0.1617, 0.8371, 0.5861], ["Ga", 0.9957, 0.0044, 0.587], ["Ga", 0.1672, 0.3455, 0.5907], ["Ga", 0.3333, 0.6673, 0.5843], ["Ga", 0.3375, 0.1706, 0.5875], ["Ga", 0.4953, 0.5001, 0.588], ["Ga", 0.6649, 0.8355, 0.5862], ["Ga", 0.4943, 0.9944, 0.5871], ["Ga", 0.6675, 0.3403, 0.5907], ["Ga", 0.8369, 0.6707, 0.5884], ["Ga", 0.8348, 0.1701, 0.5884], ["N", 0.1633, 0.6688, 0.576], ["N", 0.3319, 0.0009, 0.5742], ["N", 0.1682, 0.1728, 0.5771], ["N", 0.3345, 0.5016, 0.5729], ["N", 0.5006, 0.8365, 0.5725], ["N", 0.5022, 0.3373, 0.5749], ["N", 0.6664, 0.6673, 0.5764], ["N", 0.8302, 0.0029, 0.5739], ["N", 0.6628, 0.168, 0.5778], ["N", 0.832, 0.5026, 0.5751], ["N", 0.9979, 0.8381, 0.5733], ["N", 0.9968, 0.3334, 0.574], ["Ga", 0.1652, 0.6661, 0.5338], ["Ga", 0.3334, 0.0003, 0.5333], ["Ga", 0.1671, 0.1685, 0.5347], ["Ga", 0.3331, 0.4988, 0.533], ["Ga", 0.5005, 0.8342, 0.5324], ["Ga", 0.5011, 0.3342, 0.534], ["Ga", 0.6666, 0.6662, 0.5342], ["Ga", 0.8332, 0.0009, 0.5333], ["Ga", 0.6668, 0.1676, 0.5347], ["Ga", 0.833, 0.5, 0.5343], ["Ga", 0.9992, 0.8337, 0.533], ["Ga", 0.0002, 0.3334, 0.5339], ["N", 0.0, 0.5, 0.5204], ["N", 0.1667, 0.8333, 0.5204], ["N", 0.0, 0.0, 0.5204], ["N", 0.1667, 0.3333, 0.5204], ["N", 0.3333, 0.6667, 0.5204], ["N", 0.3333, 0.1667, 0.5204], ["N", 0.5, 0.5, 0.5204], ["N", 0.6667, 0.8333, 0.5204], ["N", 0.5, 0.0, 0.5204], ["N", 0.6667, 0.3333, 0.5204], ["N", 0.8333, 0.6667, 0.5204], ["N", 0.8333, 0.1667, 0.5204], ["Ga", 0.0, 0.5, 0.4794], ["Ga", 0.1667, 0.8333, 0.4794], ["Ga", 0.0, 0.0, 0.4794], ["Ga", 0.1667, 0.3333, 0.4794], ["Ga", 0.3333, 0.6667, 0.4794], ["Ga", 0.3333, 0.1667, 0.4794], ["Ga", 0.5, 0.5, 0.4794], ["Ga", 0.6667, 0.8333, 0.4794], ["Ga", 0.5, 0.0, 0.4794], ["Ga", 0.6667, 0.3333, 0.4794], ["Ga", 0.8333, 0.6667, 0.4794], ["Ga", 0.8333, 0.1667, 0.4794], ["N", 0.1667, 0.6667, 0.466], ["N", 0.3333, 1.0, 0.466], ["N", 0.1667, 0.1667, 0.466], ["N", 0.3333, 0.5, 0.466], ["N", 0.5, 0.8333, 0.466], ["N", 0.5, 0.3333, 0.466], ["N", 0.6667, 0.6667, 0.466], ["N", 0.8333, 1.0, 0.466], ["N", 0.6667, 0.1667, 0.466], ["N", 0.8333, 0.5, 0.466], ["N", 0.0, 0.8333, 0.466], ["N", 1.0, 0.3333, 0.466], ["Ga", 0.1667, 0.6667, 0.4249], ["Ga", 0.3333, 1.0, 0.4249], ["Ga", 0.1667, 0.1667, 0.4249], ["Ga", 0.3333, 0.5, 0.4249], ["Ga", 0.5, 0.8333, 0.4249], ["Ga", 0.5, 0.3333, 0.4249], ["Ga", 0.6667, 0.6667, 0.4249], ["Ga", 0.8333, 1.0, 0.4249], ["Ga", 0.6667, 0.1667, 0.4249], ["Ga", 0.8333, 0.5, 0.4249], ["Ga", 0.0, 0.8333, 0.4249], ["Ga", 1.0, 0.3333, 0.4249], ["N", 0.0, 0.5, 0.4115], ["N", 0.1667, 0.8333, 0.4115], ["N", 0.0, 0.0, 0.4115], ["N", 0.1667, 0.3333, 0.4115], ["N", 0.3333, 0.6667, 0.4115], ["N", 0.3333, 0.1667, 0.4115], ["N", 0.5, 0.5, 0.4115], ["N", 0.6667, 0.8333, 0.4115], ["N", 0.5, 0.0, 0.4115], ["N", 0.6667, 0.3333, 0.4115], ["N", 0.8333, 0.6667, 0.4115], ["N", 0.8333, 0.1667, 0.4115], ["Ga", 0.0, 0.5, 0.3705], ["Ga", 0.1667, 0.8333, 0.3705], ["Ga", 0.0, 0.0, 0.3705], ["Ga", 0.1667, 0.3333, 0.3705], ["Ga", 0.3333, 0.6667, 0.3705], ["Ga", 0.3333, 0.1667, 0.3705], ["Ga", 0.5, 0.5, 0.3705], ["Ga", 0.6667, 0.8333, 0.3705], ["Ga", 0.5, 0.0, 0.3705], ["Ga", 0.6667, 0.3333, 0.3705], ["Ga", 0.8333, 0.6667, 0.3705], ["Ga", 0.8333, 0.1667, 0.3705], ["N", 0.1667, 0.6667, 0.3571], ["N", 0.3333, 1.0, 0.3571], ["N", 0.1667, 0.1667, 0.3571], ["N", 0.3333, 0.5, 0.3571], ["N", 0.5, 0.8333, 0.3571], ["N", 0.5, 0.3333, 0.3571], ["N", 0.6667, 0.6667, 0.3571], ["N", 0.8333, 1.0, 0.3571], ["N", 0.6667, 0.1667, 0.3571], ["N", 0.8333, 0.5, 0.3571], ["N", 0.0, 0.8333, 0.3571], ["N", 1.0, 0.3333, 0.3571], ["H", 0.3333, 1.0, 0.3357], ["H", 0.1667, 0.1667, 0.3357], ["H", 0.3333, 0.5, 0.3357], ["H", 0.5, 0.8333, 0.3357], ["H", 0.6667, 0.6667, 0.3357], ["H", 0.6667, 0.1667, 0.3357], ["H", 0.8333, 0.5, 0.3357], ["H", 0.0, 0.8333, 0.3357], ["H", 1.0, 0.3333, 0.3357], ["Ga", 0.9966, 0.4969, 0.0046], ["Ga", 0.1655, 0.831, 0.0018], ["Ga", 0.0029, 0.9987, 0.0024], ["Ga", 0.1694, 0.3419, 0.001], ["Ga", 0.3389, 0.6786, 0.0002], ["Ga", 0.3381, 0.167, 0.9984], ["Ga", 0.5011, 0.501, 0.9988], ["Ga", 0.6793, 0.8473, 0.9975], ["Ga", 0.4893, 0.9775, 0.9991], ["Ga", 0.6651, 0.3328, 0.0012], ["Ga", 0.8357, 0.6702, 0.0025], ["Ga", 0.8348, 0.1644, 0.0015], ["N", 0.1653, 0.6642, 0.0138], ["N", 0.3341, 0.9992, 0.0124], ["N", 0.1738, 0.1727, 0.0118], ["N", 0.3393, 0.5091, 0.0125], ["N", 0.5102, 0.832, 0.0151], ["N", 0.4996, 0.3332, 0.0136], ["N", 0.6678, 0.6714, 0.0113], ["N", 0.8402, 0.0052, 0.0156], ["N", 0.66, 0.1593, 0.0102], ["N", 0.8292, 0.4989, 0.0147], ["N", 0.0032, 0.8309, 0.016], ["N", 0.998, 0.3317, 0.0158], ["Ga", 0.1673, 0.6668, 0.0551], ["Ga", 0.334, 0.0008, 0.0542], ["Ga", 0.168, 0.1677, 0.054], ["Ga", 0.3349, 0.502, 0.054], ["Ga", 0.5022, 0.8335, 0.055], ["Ga", 0.4994, 0.3334, 0.0544], ["Ga", 0.6659, 0.6681, 0.0536], ["Ga", 0.8334, 0.9999, 0.0553], ["Ga", 0.6657, 0.1651, 0.0538], ["Ga", 0.8323, 0.5, 0.0555], ["Ga", 0.0004, 0.8331, 0.0559], ["Ga", 0.9998, 0.3322, 0.0558], ["N", 0.0, 0.5, 0.0679], ["N", 0.1667, 0.8333, 0.0679], ["N", 0.0, 0.0, 0.0679], ["N", 0.1667, 0.3333, 0.0679], ["N", 0.3333, 0.6667, 0.0679], ["N", 0.3333, 0.1667, 0.0679], ["N", 0.5, 0.5, 0.0679], ["N", 0.6667, 0.8333, 0.0679], ["N", 0.5, 0.0, 0.0679], ["N", 0.6667, 0.3333, 0.0679], ["N", 0.8333, 0.6667, 0.0679], ["N", 0.8333, 0.1667, 0.0679], ["Ga", 0.0, 0.5, 0.1089], ["Ga", 0.1667, 0.8333, 0.1089], ["Ga", 0.0, 0.0, 0.1089], ["Ga", 0.1667, 0.3333, 0.1089], ["Ga", 0.3333, 0.6667, 0.1089], ["Ga", 0.3333, 0.1667, 0.1089], ["Ga", 0.5, 0.5, 0.1089], ["Ga", 0.6667, 0.8333, 0.1089], ["Ga", 0.5, 0.0, 0.1089], ["Ga", 0.6667, 0.3333, 0.1089], ["Ga", 0.8333, 0.6667, 0.1089], ["Ga", 0.8333, 0.1667, 0.1089], ["N", 0.1667, 0.6667, 0.1223], ["N", 0.3333, 1.0, 0.1223], ["N", 0.1667, 0.1667, 0.1223], ["N", 0.3333, 0.5, 0.1223], ["N", 0.5, 0.8333, 0.1223], ["N", 0.5, 0.3333, 0.1223], ["N", 0.6667, 0.6667, 0.1223], ["N", 0.8333, 1.0, 0.1223], ["N", 0.6667, 0.1667, 0.1223], ["N", 0.8333, 0.5, 0.1223], ["N", 0.0, 0.8333, 0.1223], ["N", 1.0, 0.3333, 0.1223], ["Ga", 0.1667, 0.6667, 0.1634], ["Ga", 0.3333, 1.0, 0.1634], ["Ga", 0.1667, 0.1667, 0.1634], ["Ga", 0.3333, 0.5, 0.1634], ["Ga", 0.5, 0.8333, 0.1634], ["Ga", 0.5, 0.3333, 0.1634], ["Ga", 0.6667, 0.6667, 0.1634], ["Ga", 0.8333, 1.0, 0.1634], ["Ga", 0.6667, 0.1667, 0.1634], ["Ga", 0.8333, 0.5, 0.1634], ["Ga", 0.0, 0.8333, 0.1634], ["Ga", 1.0, 0.3333, 0.1634], ["N", 0.0, 0.5, 0.1768], ["N", 0.1667, 0.8333, 0.1768], ["N", 0.0, 0.0, 0.1768], ["N", 0.1667, 0.3333, 0.1768], ["N", 0.3333, 0.6667, 0.1768], ["N", 0.3333, 0.1667, 0.1768], ["N", 0.5, 0.5, 0.1768], ["N", 0.6667, 0.8333, 0.1768], ["N", 0.5, 0.0, 0.1768], ["N", 0.6667, 0.3333, 0.1768], ["N", 0.8333, 0.6667, 0.1768], ["N", 0.8333, 0.1667, 0.1768], ["Ga", 0.0, 0.5, 0.2178], ["Ga", 0.1667, 0.8333, 0.2178], ["Ga", 0.0, 0.0, 0.2178], ["Ga", 0.1667, 0.3333, 0.2178], ["Ga", 0.3333, 0.6667, 0.2178], ["Ga", 0.3333, 0.1667, 0.2178], ["Ga", 0.5, 0.5, 0.2178], ["Ga", 0.6667, 0.8333, 0.2178], ["Ga", 0.5, 0.0, 0.2178], ["Ga", 0.6667, 0.3333, 0.2178], ["Ga", 0.8333, 0.6667, 0.2178], ["Ga", 0.8333, 0.1667, 0.2178], ["N", 0.1667, 0.6667, 0.2313], ["N", 0.3333, 1.0, 0.2313], ["N", 0.1667, 0.1667, 0.2313], ["N", 0.3333, 0.5, 0.2313], ["N", 0.5, 0.8333, 0.2313], ["N", 0.5, 0.3333, 0.2313], ["N", 0.6667, 0.6667, 0.2313], ["N", 0.8333, 1.0, 0.2313], ["N", 0.6667, 0.1667, 0.2313], ["N", 0.8333, 0.5, 0.2313], ["N", 0.0, 0.8333, 0.2313], ["N", 1.0, 0.3333, 0.2313], ["H", 0.3333, 1.0, 0.2526], ["H", 0.1667, 0.1667, 0.2526], ["H", 0.3333, 0.5, 0.2526], ["H", 0.5, 0.8333, 0.2526], ["H", 0.6667, 0.6667, 0.2526], ["H", 0.6667, 0.1667, 0.2526], ["H", 0.8333, 0.5, 0.2526], ["H", 0.0, 0.8333, 0.2526], ["H", 1.0, 0.3333, 0.2526], ["N", 0.9044, 0.0658, 0.8247], ["O", 0.1574, 0.4051, 0.966], ["Si", 0.5752, 0.1898, 0.7291], ["N", 0.4613, 0.7218, 0.89], ["Al", 0.4893, 0.3396, 0.6446], ["O", 0.8456, 0.5686, 0.6773], ["O", 0.0348, 0.2472, 0.869], ["Al", 0.7763, 0.0102, 0.6469], ["O", 0.7422, 0.3278, 0.7291], ["O", 0.1558, 0.8046, 0.7239], ["O", 0.3907, 0.1772, 0.9591], ["O", 0.2706, 0.0209, 0.8322], ["Al", 0.0853, 0.037, 0.7965], ["O", 0.5513, 0.5463, 0.8862], ["O", 0.4291, 0.7105, 0.7797], ["Al", 0.9951, 0.3371, 0.6447], ["Al", 0.4884, 0.5821, 0.7843], ["O", 0.8646, 0.3414, 0.6711], ["Si", 0.0639, 0.5109, 0.8319], ["O", 0.7279, 0.7239, 0.6813], ["Si", 0.0378, 0.2252, 0.8364], ["Al", 0.3166, 0.7578, 0.797], ["Al", 0.3774, 0.1104, 0.9133], ["O", 0.9886, 0.0963, 0.7721], ["O", 0.4639, 0.4961, 0.8158], ["Si", 0.4347, 0.6621, 0.7046], ["Al", 0.0836, 0.2727, 0.9032], ["O", 0.7014, 0.9276, 0.9631], ["Al", 0.9814, 0.7086, 0.8002], ["Al", 0.6111, 0.724, 0.8756], ["Si", 0.5084, 0.3374, 0.9478], ["Al", 0.6482, 0.9725, 0.6992], ["Si", 0.3752, 0.9659, 0.8414], ["O", 0.857, 0.1671, 0.6274], ["O", 0.1778, 0.7747, 0.7816], ["O", 0.0278, 0.3554, 0.8219], ["O", 0.2581, 0.3895, 0.9101], ["O", 0.759, 0.8156, 0.8566], ["O", 0.4281, 0.6833, 0.6677], ["Si", 0.4963, 0.8194, 0.6419], ["Al", 0.3385, 0.525, 0.6403], ["Si", 0.9874, 0.827, 0.9504], ["N", 0.7149, 0.5661, 0.7263], ["Al", 0.8701, 0.8797, 0.6925], ["Al", 0.5558, 0.2514, 0.8457], ["Al", 0.0427, 0.0396, 0.7422], ["O", 0.1353, 0.829, 0.9615], ["N", 0.9657, 0.8559, 0.8143], ["N", 0.4803, 0.2696, 0.7248], ["Si", 0.9884, 0.1708, 0.6965], ["Al", 0.8407, 0.5154, 0.7422], ["O", 0.0461, 0.5279, 0.8646], ["Al", 0.2276, 0.1168, 0.8555], ["Al", 0.7927, 0.7239, 0.7493], ["O", 0.6621, 0.3744, 0.6298], ["Al", 0.3519, 0.7994, 0.8919], ["N", 0.8346, 0.0215, 0.6838], ["N", 0.1676, 0.4119, 0.6261], ["O", 0.6701, 0.9751, 0.7794], ["O", 0.0306, 0.9873, 0.8633], ["O", 0.0132, 0.3803, 0.9187], ["O", 0.956, 0.9681, 0.6253], ["O", 0.4986, 0.087, 0.8606], ["O", 0.6619, 0.7219, 0.7712], ["Al", 0.043, 0.9939, 0.9004], ["Si", 0.5422, 0.3936, 0.8825], ["N", 0.1881, 0.2192, 0.8257], ["N", 0.4128, 0.2944, 0.8568], ["O", 0.199, 0.6845, 0.9145], ["O", 0.4473, 0.4536, 0.761], ["N", 0.1456, 0.9896, 0.7638], ["Al", 0.1464, 0.8362, 0.6864], ["O", 0.6712, 0.3943, 0.8663], ["Al", 0.5697, 0.4165, 0.7495], ["O", 0.4557, 0.4657, 0.6272], ["O", 0.5322, 0.1099, 0.759], ["O", 0.293, 0.0006, 0.6755], ["Al", 0.7786, 0.3687, 0.7983], ["O", 0.3348, 0.2602, 0.6699], ["Al", 0.5839, 0.8224, 0.7587], ["O", 0.668, 0.3728, 0.961], ["N", 0.9652, 0.9488, 0.9655], ["O", 0.0629, 0.2794, 0.6718], ["Al", 0.8715, 0.0283, 0.9482], ["Al", 0.1959, 0.0967, 0.6811], ["Al", 0.4302, 0.3597, 0.6999], ["O", 0.9513, 0.4608, 0.9654], ["O", 0.4388, 0.9356, 0.8115], ["N", 0.9387, 0.6959, 0.7621], ["O", 0.5949, 0.9477, 0.6636], ["O", 0.8936, 0.1979, 0.9628], ["O", 0.4872, 0.4593, 0.9609], ["Al", 0.3327, 0.9987, 0.6398], ["Al", 0.5983, 0.0904, 0.7899], ["O", 0.4306, 0.5152, 0.7041], ["Si", 0.9966, 0.8544, 0.6379], ["O", 0.996, 0.8358, 0.9172], ["O", 0.1504, 0.6906, 0.6766], ["O", 0.5992, 0.0944, 0.7069], ["O", 0.2985, 0.8305, 0.8605], ["Al", 0.0324, 0.5405, 0.9002], ["N", 0.5036, 0.3018, 0.9134], ["O", 0.8885, 0.6993, 0.6262], ["O", 0.3967, 0.6836, 0.6207], ["O", 0.2311, 0.0803, 0.8941], ["O", 0.3945, 0.167, 0.6253], ["O", 0.5804, 0.4393, 0.6759], ["O", 0.6152, 0.2392, 0.8132], ["N", 0.1049, 0.1261, 0.7093], ["O", 0.9277, 0.2271, 0.7209], ["O", 0.8853, 0.8813, 0.7299], ["O", 0.432, 0.9244, 0.6264], ["Al", 0.8771, 0.341, 0.7079], ["O", 0.364, 0.8126, 0.9709], ["O", 0.1575, 0.8911, 0.625], ["O", 0.3, 0.4669, 0.8554], ["O", 0.7189, 0.4411, 0.7729], ["O", 0.6529, 0.8633, 0.6249], ["O", 0.2092, 0.6268, 0.8195], ["O", 0.8884, 0.537, 0.9141], ["O", 0.9846, 0.5102, 0.7245], ["Al", 0.264, 0.8113, 0.9421], ["Si", 0.1134, 0.8297, 0.7561], ["Al", 0.8341, 0.5054, 0.9473], ["N", 0.0279, 0.8976, 0.6729], ["O", 0.799, 0.2264, 0.7885], ["Al", 0.3639, 0.5262, 0.8891], ["Al", 0.8256, 0.4548, 0.6503], ["Si", 0.3452, 0.3786, 0.8357], ["Si", 0.7156, 0.5776, 0.6901], ["Si", 0.0087, 0.3585, 0.9524], ["O", 0.9478, 0.4588, 0.6259], ["O", 0.8665, 0.6667, 0.9628], ["O", 0.2899, 0.6292, 0.7191], ["N", 0.5651, 0.8116, 0.7204], ["Al", 0.848, 0.0961, 0.7895], ["N", 0.9792, 0.0967, 0.9174], ["Al", 0.1455, 0.6353, 0.7107], ["O", 0.9345, 0.5288, 0.8134], ["O", 0.3722, 0.9474, 0.9181], ["Si", 0.9022, 0.9198, 0.8393]]}, "structure_after_r2scan": {"lattice_angstrom": [[9.567, 5.524, 0.0], [-9.567, 5.524, 0.0], [0.0, 0.0, 47.692]], "sites_fractional": [["Ga", 0.9978, 0.4971, 0.5895], ["Ga", 0.1626, 0.8374, 0.5864], ["Ga", 0.9969, 0.004, 0.5873], ["Ga", 0.1679, 0.3464, 0.5912], ["Ga", 0.3337, 0.6666, 0.5849], ["Ga", 0.3381, 0.1704, 0.5878], ["Ga", 0.4957, 0.5, 0.5885], ["Ga", 0.6654, 0.8358, 0.5865], ["Ga", 0.4948, 0.9943, 0.5873], ["Ga", 0.6682, 0.3402, 0.5909], ["Ga", 0.8382, 0.6711, 0.5886], ["Ga", 0.8357, 0.1697, 0.5886], ["N", 0.1641, 0.6688, 0.5762], ["N", 0.3328, 0.0009, 0.5742], ["N", 0.1691, 0.1727, 0.5771], ["N", 0.3354, 0.5017, 0.573], ["N", 0.501, 0.8366, 0.5726], ["N", 0.5028, 0.3373, 0.575], ["N", 0.667, 0.6674, 0.5765], ["N", 0.8314, 0.0027, 0.574], ["N", 0.6636, 0.1679, 0.5777], ["N", 0.8328, 0.5027, 0.5751], ["N", 0.9993, 0.8385, 0.5732], ["N", 0.9975, 0.3334, 0.5741], ["Ga", 0.1652, 0.666, 0.5341], ["Ga", 0.3335, 0.0003, 0.5334], ["Ga", 0.1672, 0.1685, 0.535], ["Ga", 0.3332, 0.4988, 0.5333], ["Ga", 0.5005, 0.8341, 0.5327], ["Ga", 0.5012, 0.3343, 0.5342], ["Ga", 0.6666, 0.666, 0.5345], ["Ga", 0.8333, 0.0009, 0.5335], ["Ga", 0.6668, 0.1676, 0.535], ["Ga", 0.8331, 0.5, 0.5345], ["Ga", 0.9993, 0.8338, 0.5332], ["Ga", 0.0003, 0.3334, 0.5341], ["N", 0.0, 0.5, 0.5204], ["N", 0.1667, 0.8333, 0.5204], ["N", 0.0, 0.0, 0.5204], ["N", 0.1667, 0.3333, 0.5204], ["N", 0.3333, 0.6667, 0.5204], ["N", 0.3333, 0.1667, 0.5204], ["N", 0.5, 0.5, 0.5204], ["N", 0.6667, 0.8333, 0.5204], ["N", 0.5, 0.0, 0.5204], ["N", 0.6667, 0.3333, 0.5204], ["N", 0.8333, 0.6667, 0.5204], ["N", 0.8333, 0.1667, 0.5204], ["Ga", 0.0, 0.5, 0.4794], ["Ga", 0.1667, 0.8333, 0.4794], ["Ga", 0.0, 0.0, 0.4794], ["Ga", 0.1667, 0.3333, 0.4794], ["Ga", 0.3333, 0.6667, 0.4794], ["Ga", 0.3333, 0.1667, 0.4794], ["Ga", 0.5, 0.5, 0.4794], ["Ga", 0.6667, 0.8333, 0.4794], ["Ga", 0.5, 0.0, 0.4794], ["Ga", 0.6667, 0.3333, 0.4794], ["Ga", 0.8333, 0.6667, 0.4794], ["Ga", 0.8333, 0.1667, 0.4794], ["N", 0.1667, 0.6667, 0.466], ["N", 0.3333, 1.0, 0.466], ["N", 0.1667, 0.1667, 0.466], ["N", 0.3333, 0.5, 0.466], ["N", 0.5, 0.8333, 0.466], ["N", 0.5, 0.3333, 0.466], ["N", 0.6667, 0.6667, 0.466], ["N", 0.8333, 1.0, 0.466], ["N", 0.6667, 0.1667, 0.466], ["N", 0.8333, 0.5, 0.466], ["N", 0.0, 0.8333, 0.466], ["N", 1.0, 0.3333, 0.466], ["Ga", 0.1667, 0.6667, 0.4249], ["Ga", 0.3333, 1.0, 0.4249], ["Ga", 0.1667, 0.1667, 0.4249], ["Ga", 0.3333, 0.5, 0.4249], ["Ga", 0.5, 0.8333, 0.4249], ["Ga", 0.5, 0.3333, 0.4249], ["Ga", 0.6667, 0.6667, 0.4249], ["Ga", 0.8333, 1.0, 0.4249], ["Ga", 0.6667, 0.1667, 0.4249], ["Ga", 0.8333, 0.5, 0.4249], ["Ga", 0.0, 0.8333, 0.4249], ["Ga", 1.0, 0.3333, 0.4249], ["N", 0.0, 0.5, 0.4115], ["N", 0.1667, 0.8333, 0.4115], ["N", 0.0, 0.0, 0.4115], ["N", 0.1667, 0.3333, 0.4115], ["N", 0.3333, 0.6667, 0.4115], ["N", 0.3333, 0.1667, 0.4115], ["N", 0.5, 0.5, 0.4115], ["N", 0.6667, 0.8333, 0.4115], ["N", 0.5, 0.0, 0.4115], ["N", 0.6667, 0.3333, 0.4115], ["N", 0.8333, 0.6667, 0.4115], ["N", 0.8333, 0.1667, 0.4115], ["Ga", 0.0, 0.5, 0.3705], ["Ga", 0.1667, 0.8333, 0.3705], ["Ga", 0.0, 0.0, 0.3705], ["Ga", 0.1667, 0.3333, 0.3705], ["Ga", 0.3333, 0.6667, 0.3705], ["Ga", 0.3333, 0.1667, 0.3705], ["Ga", 0.5, 0.5, 0.3705], ["Ga", 0.6667, 0.8333, 0.3705], ["Ga", 0.5, 0.0, 0.3705], ["Ga", 0.6667, 0.3333, 0.3705], ["Ga", 0.8333, 0.6667, 0.3705], ["Ga", 0.8333, 0.1667, 0.3705], ["N", 0.1667, 0.6667, 0.3571], ["N", 0.3333, 1.0, 0.3571], ["N", 0.1667, 0.1667, 0.3571], ["N", 0.3333, 0.5, 0.3571], ["N", 0.5, 0.8333, 0.3571], ["N", 0.5, 0.3333, 0.3571], ["N", 0.6667, 0.6667, 0.3571], ["N", 0.8333, 1.0, 0.3571], ["N", 0.6667, 0.1667, 0.3571], ["N", 0.8333, 0.5, 0.3571], ["N", 0.0, 0.8333, 0.3571], ["N", 1.0, 0.3333, 0.3571], ["H", 0.3333, 1.0, 0.3357], ["H", 0.1667, 0.1667, 0.3357], ["H", 0.3333, 0.5, 0.3357], ["H", 0.5, 0.8333, 0.3357], ["H", 0.6667, 0.6667, 0.3357], ["H", 0.6667, 0.1667, 0.3357], ["H", 0.8333, 0.5, 0.3357], ["H", 0.0, 0.8333, 0.3357], ["H", 1.0, 0.3333, 0.3357], ["Ga", 0.9956, 0.4959, 0.004], ["Ga", 0.1655, 0.8312, 0.0012], ["Ga", 0.0009, 0.9963, 0.0018], ["Ga", 0.1689, 0.3406, 0.0006], ["Ga", 0.3389, 0.6794, 0.9994], ["Ga", 0.3387, 0.1671, 0.9995], ["Ga", 0.5001, 0.4974, 0.9973], ["Ga", 0.6778, 0.8462, 0.9966], ["Ga", 0.4878, 0.9786, 0.9986], ["Ga", 0.6625, 0.3312, 0.0004], ["Ga", 0.8351, 0.6696, 0.0018], ["Ga", 0.8343, 0.1638, 0.0011], ["N", 0.1646, 0.6636, 0.0135], ["N", 0.3328, 0.997, 0.0131], ["N", 0.1719, 0.1711, 0.012], ["N", 0.3394, 0.5086, 0.0119], ["N", 0.5092, 0.8324, 0.0147], ["N", 0.5009, 0.3347, 0.0143], ["N", 0.6665, 0.6697, 0.0107], ["N", 0.8385, 0.0041, 0.0153], ["N", 0.6597, 0.1592, 0.0102], ["N", 0.8284, 0.4977, 0.0143], ["N", 0.0026, 0.8294, 0.0159], ["N", 0.9977, 0.3315, 0.0156], ["Ga", 0.1671, 0.6667, 0.0547], ["Ga", 0.3337, 0.0001, 0.0543], ["Ga", 0.1675, 0.1674, 0.0538], ["Ga", 0.3352, 0.5021, 0.0535], ["Ga", 0.5022, 0.8335, 0.0546], ["Ga", 0.5, 0.3341, 0.0545], ["Ga", 0.6655, 0.6676, 0.053], ["Ga", 0.8331, 0.9997, 0.0549], ["Ga", 0.6652, 0.165, 0.0534], ["Ga", 0.832, 0.4998, 0.0551], ["Ga", 0.0003, 0.8328, 0.0556], ["Ga", 0.9997, 0.3322, 0.0555], ["N", 0.0, 0.5, 0.0679], ["N", 0.1667, 0.8333, 0.0679], ["N", 0.0, 0.0, 0.0679], ["N", 0.1667, 0.3333, 0.0679], ["N", 0.3333, 0.6667, 0.0679], ["N", 0.3333, 0.1667, 0.0679], ["N", 0.5, 0.5, 0.0679], ["N", 0.6667, 0.8333, 0.0679], ["N", 0.5, 0.0, 0.0679], ["N", 0.6667, 0.3333, 0.0679], ["N", 0.8333, 0.6667, 0.0679], ["N", 0.8333, 0.1667, 0.0679], ["Ga", 0.0, 0.5, 0.1089], ["Ga", 0.1667, 0.8333, 0.1089], ["Ga", 0.0, 0.0, 0.1089], ["Ga", 0.1667, 0.3333, 0.1089], ["Ga", 0.3333, 0.6667, 0.1089], ["Ga", 0.3333, 0.1667, 0.1089], ["Ga", 0.5, 0.5, 0.1089], ["Ga", 0.6667, 0.8333, 0.1089], ["Ga", 0.5, 0.0, 0.1089], ["Ga", 0.6667, 0.3333, 0.1089], ["Ga", 0.8333, 0.6667, 0.1089], ["Ga", 0.8333, 0.1667, 0.1089], ["N", 0.1667, 0.6667, 0.1223], ["N", 0.3333, 1.0, 0.1223], ["N", 0.1667, 0.1667, 0.1223], ["N", 0.3333, 0.5, 0.1223], ["N", 0.5, 0.8333, 0.1223], ["N", 0.5, 0.3333, 0.1223], ["N", 0.6667, 0.6667, 0.1223], ["N", 0.8333, 1.0, 0.1223], ["N", 0.6667, 0.1667, 0.1223], ["N", 0.8333, 0.5, 0.1223], ["N", 0.0, 0.8333, 0.1223], ["N", 1.0, 0.3333, 0.1223], ["Ga", 0.1667, 0.6667, 0.1634], ["Ga", 0.3333, 1.0, 0.1634], ["Ga", 0.1667, 0.1667, 0.1634], ["Ga", 0.3333, 0.5, 0.1634], ["Ga", 0.5, 0.8333, 0.1634], ["Ga", 0.5, 0.3333, 0.1634], ["Ga", 0.6667, 0.6667, 0.1634], ["Ga", 0.8333, 1.0, 0.1634], ["Ga", 0.6667, 0.1667, 0.1634], ["Ga", 0.8333, 0.5, 0.1634], ["Ga", 0.0, 0.8333, 0.1634], ["Ga", 1.0, 0.3333, 0.1634], ["N", 0.0, 0.5, 0.1768], ["N", 0.1667, 0.8333, 0.1768], ["N", 0.0, 0.0, 0.1768], ["N", 0.1667, 0.3333, 0.1768], ["N", 0.3333, 0.6667, 0.1768], ["N", 0.3333, 0.1667, 0.1768], ["N", 0.5, 0.5, 0.1768], ["N", 0.6667, 0.8333, 0.1768], ["N", 0.5, 0.0, 0.1768], ["N", 0.6667, 0.3333, 0.1768], ["N", 0.8333, 0.6667, 0.1768], ["N", 0.8333, 0.1667, 0.1768], ["Ga", 0.0, 0.5, 0.2178], ["Ga", 0.1667, 0.8333, 0.2178], ["Ga", 0.0, 0.0, 0.2178], ["Ga", 0.1667, 0.3333, 0.2178], ["Ga", 0.3333, 0.6667, 0.2178], ["Ga", 0.3333, 0.1667, 0.2178], ["Ga", 0.5, 0.5, 0.2178], ["Ga", 0.6667, 0.8333, 0.2178], ["Ga", 0.5, 0.0, 0.2178], ["Ga", 0.6667, 0.3333, 0.2178], ["Ga", 0.8333, 0.6667, 0.2178], ["Ga", 0.8333, 0.1667, 0.2178], ["N", 0.1667, 0.6667, 0.2313], ["N", 0.3333, 1.0, 0.2313], ["N", 0.1667, 0.1667, 0.2313], ["N", 0.3333, 0.5, 0.2313], ["N", 0.5, 0.8333, 0.2313], ["N", 0.5, 0.3333, 0.2313], ["N", 0.6667, 0.6667, 0.2313], ["N", 0.8333, 1.0, 0.2313], ["N", 0.6667, 0.1667, 0.2313], ["N", 0.8333, 0.5, 0.2313], ["N", 0.0, 0.8333, 0.2313], ["N", 1.0, 0.3333, 0.2313], ["H", 0.3333, 1.0, 0.2526], ["H", 0.1667, 0.1667, 0.2526], ["H", 0.3333, 0.5, 0.2526], ["H", 0.5, 0.8333, 0.2526], ["H", 0.6667, 0.6667, 0.2526], ["H", 0.6667, 0.1667, 0.2526], ["H", 0.8333, 0.5, 0.2526], ["H", 0.0, 0.8333, 0.2526], ["H", 1.0, 0.3333, 0.2526], ["N", 0.8907, 0.0608, 0.8253], ["O", 0.1545, 0.3969, 0.9653], ["Si", 0.5744, 0.1863, 0.7298], ["N", 0.4532, 0.7139, 0.8885], ["Al", 0.4902, 0.3384, 0.645], ["O", 0.848, 0.567, 0.6769], ["O", 0.0303, 0.2458, 0.8685], ["Al", 0.7781, 0.011, 0.6475], ["O", 0.742, 0.3239, 0.7302], ["O", 0.1535, 0.8005, 0.7242], ["O", 0.395, 0.1723, 0.963], ["O", 0.2671, 0.0209, 0.8304], ["Al", 0.0865, 0.0337, 0.7964], ["O", 0.5439, 0.5395, 0.8864], ["O", 0.4269, 0.7058, 0.7799], ["Al", 0.9971, 0.3356, 0.645], ["Al", 0.4848, 0.5759, 0.7837], ["O", 0.8652, 0.3375, 0.6716], ["Si", 0.0599, 0.5065, 0.832], ["O", 0.73, 0.7208, 0.6809], ["Si", 0.028, 0.2191, 0.8361], ["Al", 0.3151, 0.7528, 0.7975], ["Al", 0.3968, 0.0956, 0.8994], ["O", 0.9845, 0.09, 0.7726], ["O", 0.4558, 0.4817, 0.8142], ["Si", 0.4335, 0.6593, 0.7045], ["Al", 0.078, 0.2656, 0.9027], ["O", 0.6979, 0.9219, 0.9619], ["Al", 0.9742, 0.705, 0.801], ["Al", 0.6047, 0.7171, 0.8755], ["Si", 0.4999, 0.3195, 0.9472], ["Al", 0.6491, 0.9695, 0.6998], ["Si", 0.3629, 0.9597, 0.8412], ["O", 0.8594, 0.1664, 0.6274], ["O", 0.1808, 0.7734, 0.7817], ["O", 0.0209, 0.351, 0.8215], ["O", 0.2529, 0.3832, 0.9087], ["O", 0.7505, 0.8064, 0.8559], ["O", 0.4276, 0.6855, 0.6677], ["Si", 0.4985, 0.8205, 0.6422], ["Al", 0.3412, 0.5269, 0.6412], ["Si", 0.9854, 0.8225, 0.9499], ["N", 0.7175, 0.5636, 0.7264], ["Al", 0.8704, 0.8763, 0.6928], ["Al", 0.5442, 0.2511, 0.8449], ["Al", 0.0424, 0.037, 0.7427], ["O", 0.1349, 0.8287, 0.9611], ["N", 0.9616, 0.8549, 0.8141], ["N", 0.4806, 0.2665, 0.7247], ["Si", 0.9905, 0.1684, 0.6968], ["Al", 0.8416, 0.5121, 0.7431], ["O", 0.0443, 0.5239, 0.8648], ["Al", 0.2147, 0.1101, 0.8543], ["Al", 0.7933, 0.7212, 0.7496], ["O", 0.6622, 0.3716, 0.6298], ["Al", 0.3414, 0.7862, 0.891], ["N", 0.8353, 0.0188, 0.6841], ["N", 0.1701, 0.4179, 0.6262], ["O", 0.6664, 0.9705, 0.779], ["O", 0.022, 0.9844, 0.8629], ["O", 0.0086, 0.3739, 0.9184], ["O", 0.9588, 0.9679, 0.6254], ["O", 0.4741, 0.0864, 0.864], ["O", 0.66, 0.7169, 0.7712], ["Al", 0.0449, 0.9897, 0.9], ["Si", 0.5334, 0.387, 0.883], ["N", 0.1781, 0.2118, 0.8247], ["N", 0.403, 0.2897, 0.8564], ["O", 0.1919, 0.679, 0.9147], ["O", 0.4466, 0.4546, 0.7587], ["N", 0.1464, 0.9872, 0.7639], ["Al", 0.1478, 0.8337, 0.6868], ["O", 0.6613, 0.3893, 0.8658], ["Al", 0.5697, 0.4141, 0.7493], ["O", 0.4567, 0.465, 0.6274], ["O", 0.528, 0.1055, 0.7596], ["O", 0.2939, 0.9981, 0.6758], ["Al", 0.7742, 0.3628, 0.7989], ["O", 0.3361, 0.2571, 0.6699], ["Al", 0.5815, 0.8169, 0.7587], ["O", 0.6658, 0.3643, 0.9603], ["N", 0.9565, 0.9386, 0.9657], ["O", 0.0634, 0.273, 0.6713], ["Al", 0.8695, 0.0227, 0.9472], ["Al", 0.198, 0.0952, 0.6819], ["Al", 0.4321, 0.3578, 0.7], ["O", 0.9504, 0.4568, 0.9649], ["O", 0.438, 0.9323, 0.8132], ["N", 0.9389, 0.6922, 0.7627], ["O", 0.597, 0.9485, 0.6639], ["O", 0.8905, 0.1925, 0.9626], ["O", 0.4869, 0.4496, 0.9598], ["Al", 0.334, 0.9985, 0.6403], ["Al", 0.5967, 0.0854, 0.7901], ["O", 0.4269, 0.5114, 0.7014], ["Si", 0.9989, 0.8544, 0.6384], ["O", 0.9935, 0.83, 0.9167], ["O", 0.1521, 0.6888, 0.6768], ["O", 0.6007, 0.0915, 0.7077], ["O", 0.2866, 0.8256, 0.8604], ["Al", 0.0269, 0.5336, 0.9004], ["N", 0.4954, 0.284, 0.9125], ["O", 0.8913, 0.7006, 0.6259], ["O", 0.4031, 0.6843, 0.6205], ["O", 0.2294, 0.0658, 0.8908], ["O", 0.3955, 0.166, 0.6252], ["O", 0.5834, 0.4357, 0.6761], ["O", 0.6111, 0.2295, 0.8143], ["N", 0.1062, 0.1241, 0.7097], ["O", 0.9296, 0.2256, 0.7208], ["O", 0.8859, 0.8775, 0.73], ["O", 0.4328, 0.9241, 0.6265], ["Al", 0.8761, 0.3376, 0.7085], ["O", 0.3635, 0.815, 0.9702], ["O", 0.1597, 0.8917, 0.625], ["O", 0.2943, 0.4639, 0.8538], ["O", 0.715, 0.4371, 0.7736], ["O", 0.6557, 0.8669, 0.6249], ["O", 0.2052, 0.6214, 0.8194], ["O", 0.8799, 0.5269, 0.9133], ["O", 0.9834, 0.5074, 0.7245], ["Al", 0.2652, 0.8151, 0.941], ["Si", 0.1143, 0.8273, 0.7567], ["Al", 0.83, 0.4985, 0.9467], ["N", 0.03, 0.8961, 0.6731], ["O", 0.794, 0.2214, 0.7883], ["Al", 0.3561, 0.5194, 0.8877], ["Al", 0.8242, 0.4484, 0.6508], ["Si", 0.3358, 0.3712, 0.8347], ["Si", 0.7185, 0.5751, 0.6903], ["Si", 0.0058, 0.3525, 0.952], ["O", 0.9451, 0.4538, 0.626], ["O", 0.8664, 0.6611, 0.9623], ["O", 0.2883, 0.6241, 0.719], ["N", 0.5643, 0.807, 0.7203], ["Al", 0.8438, 0.0907, 0.7896], ["N", 0.9804, 0.0916, 0.9171], ["Al", 0.1449, 0.6332, 0.7112], ["O", 0.9295, 0.5251, 0.814], ["O", 0.3752, 0.9381, 0.915], ["Si", 0.8937, 0.9157, 0.839]]}, "definitions": "The barrier for holes is the channel's valence edge less the insulator's, and that for electrons is the insulator's conduction edge less the channel's. By our own rule, the glass's valence edge passes over one filled level for every 20 anions, which in oxides usually puts it 0.2 to 0.7 eV under the highest, and with nitrogen can put it further. Its conduction edge passes over up to as many empty levels that are spread over fewer than ten atoms.", "run_times": ["r²SCAN and HSE06 on the channel's crystal (4 atoms): 11 s on 16 vCPUs (Intel Xeon).", "melt, quench and vibrations of the glass with PET-MAD, 6 runs (125 atoms): 2,406 to 3,298 s each on 4 vCPUs (AMD EPYC).", "r²SCAN relaxation of the glass in the DFT code, 6 runs (125 atoms): 117 to 375 s each on 16 vCPUs (AMD EPYC, Intel Xeon).", "levels of the glass in the DFT code, once with HSE06 and twice with dielectric-dependent PBE0, 6 runs (125 atoms): 243 to 320 s each on 16 vCPUs (AMD EPYC, Intel Xeon).", "melt and quench of the insulator on the channel with PET-MAD, 10 runs (309 atoms): 877 to 7,105 s each on 16 vCPUs (AMD EPYC, Intel Xeon).", "r²SCAN relaxation of the stack in the DFT code, 10 runs (399 atoms): 389 to 1,146 s each on 16 vCPUs (AMD EPYC, Intel Xeon)."]}